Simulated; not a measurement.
{"formula": "CuGaSeS", "space_group": "I2_12_12_1", "property": "dielectric response", "method": {"name": "r²SCAN perturbation theory, at 0 K", "program": "dft"}, "notes": ["In our tests on crystals that have gaps under 1.5 eV and no Pb or Bi, the electronic permittivity was up to 40% off.", "Our six compounds of Cu had electronic permittivities 15 to 38% too high.", "The indices and the reflectance, at normal incidence, hold well below the gap and above the vibrations, and the polarisability is by Clausius and Mossotti's relation. A single permittivity is a mean over directions, and the single index and the reflectance follow from the mean electronic permittivity. The principal indices are listed lowest first, and the birefringence is their spread.", "Tensors have x along a and y in the plane of a and b, and a Born tensor is that of the atom at its site's listed position, with a row for each direction of the field.", "The listed frequencies are harmonic, at Γ and transverse, with each degenerate set given once. Stability away from Γ wasn't calculated.", "The static permittivity is for a cell that keeps its shape, so it leaves out any part from a piezoelectric strain.", "The remaining notes are on the crystal's structure and ground state.", "r²SCAN puts Cu's and Ag's filled d levels too high, so such a compound's gap is typically 0.6 to 1.1 eV too narrow, and can close."], "caution": "Some of these results are doubtful; see the notes after them.", "structure": {"cell": {"a": 5.437, "b": 5.477, "c": 10.821}, "sites": [["Cu", "4c", 0, 0.25, 0.1101], ["Ga", "4c", 0, 0.25, 0.6216], ["Se", "4a", 0.7593, 0, 0.25], ["S", "4b", 0.25, 0.9949, 0]], "relaxed_in": "r²SCAN", "starting_structure": "a calculated one from the Materials Project"}, "values": {"static_permittivity": 10.8, "electronic_permittivity": 8.35, "ionic_permittivity": 2.42, "refractive_index": 2.89, "principal_refractive_indices": [2.885, 2.89, 2.894], "birefringence": 0.009, "reflectance_below_the_gap": 0.236, "electronic_polarisability_Å3_per_formula_unit": 13.7, "static_permittivity_tensor": [[10.7, 0, 0], [0, 10.4, 0], [0, 0, 11.2]], "electronic_permittivity_tensor": [[8.37, 0, 0], [0, 8.32, 0], [0, 0, 8.35]], "born_charges_e": [{"site": "Cu", "mean": 0.76, "tensor": [[0.8, -0.01, 0], [0.29, 0.7, 0], [0, 0, 0.8]]}, {"site": "Ga", "mean": 2.72, "tensor": [[2.65, -0.22, 0], [0.23, 2.63, 0], [0, 0, 2.89]]}, {"site": "Se", "mean": -1.63, "tensor": [[-1.37, 0, 0], [0, -1.77, -0.75], [0, -0.65, -1.75]]}, {"site": "S", "mean": -1.86, "tensor": [[-2.08, 0, -0.84], [0, -1.56, 0], [-0.8, 0, -1.93]]}], "infrared_active_frequencies_cm-1": [68, 79, 90, 103, 114, 148, 170, 185, 187, 228, 250, 251, 271, 281, 317, 329, 333], "permittivity_that_each_adds": [0.02, 0.01, 0.07, 0.0, 0.0, 0.06, 0.0, 0.13, 0.19, 0.33, 0.34, 0.32, 0.08, 0.08, 0.21, 0.3, 0.29], "other_optical_frequencies_cm-1": [98, 177, 227, 323], "highest_polar_longitudinal_frequency_cm-1": 354}, "ground_state": {"method": "r²SCAN", "program": "dft", "energy_above_hull_meV_per_atom": 8, "magnetic_order": "none"}, "notes_on_the_results": {"notes": ["The k-mesh may be coarse for the vibrations. It wasn't refined further, since a small error in their forces would change the static permittivity by under 4%.", "The least direct gap is only 0.91 eV in r²SCAN, whose gaps are usually too narrow, so the electronic permittivity and the figures that follow from it may be too large. In our tests r²SCAN's ε∞ was 7% above measurement in GaAs, but 29% in Cu₂O, whose band edge has d states.", "Of the 2.42 that the ions add to the mean permittivity, 0.34 comes from the vibration at 250 cm⁻¹ (kinetic energy 52% Se and 48% Ga), 0.33 from that at 228 cm⁻¹ (68% Se and 24% Ga) and 0.32 from that at 251 cm⁻¹ (63% Ga and 33% Se). The lowest vibration that adds 0.1 or more is at 185 cm⁻¹ (64% Se and 32% Cu), and adds 0.13. The polar vibrations' mean frequency, weighted by what each adds and taken over inverse squares, is 246 cm⁻¹. That leaves out those under 148 cm⁻¹, which together add only 0.09.", "The lowest optical vibration's kinetic energy is 65% Cu, 17% Se and 10% Ga, and the highest one's 87% S and 12% Ga."], "on_the_method": {"known_error": "In our tests against measurements, in r²SCAN, electronic permittivities over 5, in transition metals' compounds, were typically 16% too high (12 crystals), and static ones under 20 in those compounds were 13% off (10, mostly measured at room temperature)."}}, "run_times": {"this_property": ["r²SCAN DFPT Γ-point phonons, permittivity and Born charges with their ground state (8 atoms, 128 k-points, 10×10×10 k-mesh for the density and further k-points of its own for the field's response): 81 s on 16 vCPUs (AMD EPYC)."]}}